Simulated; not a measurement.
{"series": "on β-Si₃N₄(0001) with 6.0 NH₂ and 6.0 NH per nm²: a surface N displaces CO from a precursor of Co", "what_changes": "the rest of the precursor", "about": "These values are gathered from the members' own records, and the series may have further members that aren't given here. A pair of members is compared in the methods that have both. The methods disagree on it if two put it in opposite orders, each by more than any stated margin, and it's otherwise too close to tell if one is within that margin. Signs are counted likewise. A percentage is null where the mean size is within the margin. Agreement between methods doesn't show that they're right.", "quantities": [{"quantity": "the barrier from the lowest earlier minimum on the surface to the saddle, in eV", "methods_and_checks": [{"for": ["Co(CO)₃(NO)"], "about": "Plane-wave PAW DFT on slabs in the DFT code, with no zero-point terms. A learned potential proposed the structures, r²SCAN+rVV10 converged them, and any other method is a single point on those. This sort of step hasn't been checked against measurements. Where 17 of our saddles' energies from the gas were set against experiments, mostly for small molecules on silicon and metals, r²SCAN+rVV10 was off by 0.38 eV on average (70% of their mean size), and too low in 16. On the same structures the error was 0.30 eV (55%) in rev-vdW-DF2, 0.28 eV (51%) in RPBE. RPBE has no dispersion term, so can put a state that dispersion binds, as it does a large adsorbed molecule, far too high. The methods' agreement is therefore also counted without it."}, {"for": ["CoCp(CO)₂"], "about": "Plane-wave PAW DFT on slabs in the DFT code, with no zero-point terms. A learned potential proposed the structures, r²SCAN+rVV10 converged them, and any other method is a single point on those. This sort of step hasn't been checked against measurements. Where 17 of our saddles' energies from the gas were set against experiments, mostly for small molecules on silicon and metals, r²SCAN+rVV10 was off by 0.38 eV on average (70% of their mean size), and too low in 16. On the same structures the error was 0.30 eV (55%) in rev-vdW-DF2, 0.28 eV (51%) in RPBE. RPBE has no dispersion term, so can put a state that dispersion binds, as it does a large adsorbed molecule, far too high. The methods' agreement is therefore also counted without it. A value “on a cluster” is a hybrid's on the slab, corrected to the named method on a cluster that is cut from it, and so isn't independent of that hybrid's."}], "members": [{"member": "Co(CO)₃(NO)", "note": "Its own record lists a doubt.", "r²SCAN+rVV10": 1.1, "HSE06-D3(BJ)": 1.02, "rev-vdW-DF2": 1.06, "RPBE": 1.31}, {"member": "CoCp(CO)₂", "note": "Its own record lists a doubt. The program warned of one of its states in RPBE.", "r²SCAN+rVV10": 1.35, "HSE06-D3(BJ)": 1.09, "rev-vdW-DF2": 1.5, "RPBE": 1.79}], "agreement": {"margin": 0.03, "all methods but RPBE": {"on_each_member's_sign": {"agree": 2, "disagree": 0}, "on_each_pair's_order": {"agree": 1, "disagree": 0}}, "all methods": {"on_each_member's_sign": {"agree": 2, "disagree": 0}, "on_each_pair's_order": {"agree": 1, "disagree": 0}}, "HSE06-D3(BJ) against r²SCAN+rVV10": {"on_each_member's_sign": {"agree": 2, "disagree": 0}, "on_each_pair's_order": {"agree": 1, "disagree": 0}, "mean_difference": -0.17, "mean_absolute_difference_as_percent_of_the_mean_size": 13.9, "mean_absolute_difference_in_changes_between_members_as_percent_of_their_mean_size": 72.0}, "rev-vdW-DF2 against r²SCAN+rVV10": {"on_each_member's_sign": {"agree": 2, "disagree": 0}, "on_each_pair's_order": {"agree": 1, "disagree": 0}, "mean_difference": 0.055, "mean_absolute_difference_as_percent_of_the_mean_size": 7.8, "mean_absolute_difference_in_changes_between_members_as_percent_of_their_mean_size": 76.0}, "RPBE against r²SCAN+rVV10": {"on_each_member's_sign": {"agree": 2, "disagree": 0}, "on_each_pair's_order": {"agree": 1, "disagree": 0}, "mean_difference": 0.325, "mean_absolute_difference_as_percent_of_the_mean_size": 26.5, "mean_absolute_difference_in_changes_between_members_as_percent_of_their_mean_size": 92.0}}}, {"quantity": "the largest rise on the whole way from the reactants to the products, any desorption included, in eV", "methods_and_checks": [{"for": ["Co(CO)₃(NO)"], "about": "Plane-wave PAW DFT on slabs in the DFT code, with no zero-point terms. A learned potential proposed the structures, r²SCAN+rVV10 converged them, and any other method is a single point on those. This sort of step hasn't been checked against measurements. Where 17 of our saddles' energies from the gas were set against experiments, mostly for small molecules on silicon and metals, r²SCAN+rVV10 was off by 0.38 eV on average (70% of their mean size), and too low in 16. On the same structures the error was 0.30 eV (55%) in rev-vdW-DF2, 0.28 eV (51%) in RPBE. RPBE has no dispersion term, so can put a state that dispersion binds, as it does a large adsorbed molecule, far too high. The methods' agreement is therefore also counted without it."}, {"for": ["CoCp(CO)₂"], "about": "Plane-wave PAW DFT on slabs in the DFT code, with no zero-point terms. A learned potential proposed the structures, r²SCAN+rVV10 converged them, and any other method is a single point on those. This sort of step hasn't been checked against measurements. Where 17 of our saddles' energies from the gas were set against experiments, mostly for small molecules on silicon and metals, r²SCAN+rVV10 was off by 0.38 eV on average (70% of their mean size), and too low in 16. On the same structures the error was 0.30 eV (55%) in rev-vdW-DF2, 0.28 eV (51%) in RPBE. RPBE has no dispersion term, so can put a state that dispersion binds, as it does a large adsorbed molecule, far too high. The methods' agreement is therefore also counted without it. A value “on a cluster” is a hybrid's on the slab, corrected to the named method on a cluster that is cut from it, and so isn't independent of that hybrid's."}], "members": [{"member": "Co(CO)₃(NO)", "note": "Its own record lists a doubt.", "r²SCAN+rVV10": 1.1, "HSE06-D3(BJ)": 1.02, "rev-vdW-DF2": 1.06, "RPBE": 1.56}, {"member": "CoCp(CO)₂", "note": "Its own record lists a doubt.", "r²SCAN+rVV10": 1.49, "HSE06-D3(BJ)": 1.22, "rev-vdW-DF2": 1.5, "RPBE": 2.04, "ωB97M-V on a cluster": 0.92}], "agreement": {"margin": 0.03, "all methods but RPBE and ωB97M-V on a cluster": {"on_each_member's_sign": {"agree": 2, "disagree": 0}, "on_each_pair's_order": {"agree": 1, "disagree": 0}}, "all methods": {"on_each_member's_sign": {"agree": 2, "disagree": 0}, "on_each_pair's_order": {"agree": 1, "disagree": 0}}, "HSE06-D3(BJ) against r²SCAN+rVV10": {"on_each_member's_sign": {"agree": 2, "disagree": 0}, "on_each_pair's_order": {"agree": 1, "disagree": 0}, "mean_difference": -0.175, "mean_absolute_difference_as_percent_of_the_mean_size": 13.5, "mean_absolute_difference_in_changes_between_members_as_percent_of_their_mean_size": 48.7}, "rev-vdW-DF2 against r²SCAN+rVV10": {"on_each_member's_sign": {"agree": 2, "disagree": 0}, "on_each_pair's_order": {"agree": 1, "disagree": 0}, "mean_difference": -0.015, "mean_absolute_difference_as_percent_of_the_mean_size": 1.9, "mean_absolute_difference_in_changes_between_members_as_percent_of_their_mean_size": 12.8}, "RPBE against r²SCAN+rVV10": {"on_each_member's_sign": {"agree": 2, "disagree": 0}, "on_each_pair's_order": {"agree": 1, "disagree": 0}, "mean_difference": 0.505, "mean_absolute_difference_as_percent_of_the_mean_size": 39.0, "mean_absolute_difference_in_changes_between_members_as_percent_of_their_mean_size": 23.1}}}, {"quantity": "the saddle's energy from the gas, in eV", "methods_and_checks": [{"for": ["Co(CO)₃(NO)"], "about": "Plane-wave PAW DFT on slabs in the DFT code, with no zero-point terms. A learned potential proposed the structures, r²SCAN+rVV10 converged them, and any other method is a single point on those. This sort of step hasn't been checked against measurements. Where 17 of our saddles' energies from the gas were set against experiments, mostly for small molecules on silicon and metals, r²SCAN+rVV10 was off by 0.38 eV on average (70% of their mean size), and too low in 16. On the same structures the error was 0.30 eV (55%) in rev-vdW-DF2, 0.28 eV (51%) in RPBE. RPBE has no dispersion term, so can put a state that dispersion binds, as it does a large adsorbed molecule, far too high. The methods' agreement is therefore also counted without it."}, {"for": ["CoCp(CO)₂"], "about": "Plane-wave PAW DFT on slabs in the DFT code, with no zero-point terms. A learned potential proposed the structures, r²SCAN+rVV10 converged them, and any other method is a single point on those. This sort of step hasn't been checked against measurements. Where 17 of our saddles' energies from the gas were set against experiments, mostly for small molecules on silicon and metals, r²SCAN+rVV10 was off by 0.38 eV on average (70% of their mean size), and too low in 16. On the same structures the error was 0.30 eV (55%) in rev-vdW-DF2, 0.28 eV (51%) in RPBE. RPBE has no dispersion term, so can put a state that dispersion binds, as it does a large adsorbed molecule, far too high. The methods' agreement is therefore also counted without it. A value “on a cluster” is a hybrid's on the slab, corrected to the named method on a cluster that is cut from it, and so isn't independent of that hybrid's."}], "members": [{"member": "Co(CO)₃(NO)", "note": "Its own record lists a doubt.", "r²SCAN+rVV10": 0.67, "HSE06-D3(BJ)": 0.58, "rev-vdW-DF2": 0.74, "RPBE": 1.56}, {"member": "CoCp(CO)₂", "note": "Its own record lists a doubt. The program warned of one of its states in RPBE.", "r²SCAN+rVV10": 0.78, "HSE06-D3(BJ)": 0.51, "rev-vdW-DF2": 1.03, "RPBE": 2.04}], "agreement": {"margin": 0.03, "all methods but RPBE": {"on_each_member's_sign": {"agree": 2, "disagree": 0}, "on_each_pair's_order": {"agree": 0, "disagree": 1}}, "all methods": {"on_each_member's_sign": {"agree": 2, "disagree": 0}, "on_each_pair's_order": {"agree": 0, "disagree": 1}}, "HSE06-D3(BJ) against r²SCAN+rVV10": {"on_each_member's_sign": {"agree": 2, "disagree": 0}, "on_each_pair's_order": {"agree": 0, "disagree": 1}, "mean_difference": -0.18, "mean_absolute_difference_as_percent_of_the_mean_size": 24.8, "mean_absolute_difference_in_changes_between_members_as_percent_of_their_mean_size": 163.6}, "rev-vdW-DF2 against r²SCAN+rVV10": {"on_each_member's_sign": {"agree": 2, "disagree": 0}, "on_each_pair's_order": {"agree": 1, "disagree": 0}, "mean_difference": 0.16, "mean_absolute_difference_as_percent_of_the_mean_size": 22.1, "mean_absolute_difference_in_changes_between_members_as_percent_of_their_mean_size": 163.6}, "RPBE against r²SCAN+rVV10": {"on_each_member's_sign": {"agree": 2, "disagree": 0}, "on_each_pair's_order": {"agree": 1, "disagree": 0}, "mean_difference": 1.07, "mean_absolute_difference_as_percent_of_the_mean_size": 148.3, "mean_absolute_difference_in_changes_between_members_as_percent_of_their_mean_size": 336.4}}}, {"quantity": "the adsorption energy, in eV", "methods_and_checks": [{"for": ["Co(CO)₃(NO)"], "about": "Plane-wave PAW DFT on slabs in the DFT code, with no zero-point terms. A learned potential proposed the structures, r²SCAN+rVV10 converged them, and any other method is a single point on those. This sort of step hasn't been checked against measurements. Where 17 of our saddles' energies from the gas were set against experiments, mostly for small molecules on silicon and metals, r²SCAN+rVV10 was off by 0.38 eV on average (70% of their mean size), and too low in 16. On the same structures the error was 0.30 eV (55%) in rev-vdW-DF2, 0.28 eV (51%) in RPBE. RPBE has no dispersion term, so can put a state that dispersion binds, as it does a large adsorbed molecule, far too high. The methods' agreement is therefore also counted without it."}, {"for": ["CoCp(CO)₂"], "about": "Plane-wave PAW DFT on slabs in the DFT code, with no zero-point terms. A learned potential proposed the structures, r²SCAN+rVV10 converged them, and any other method is a single point on those. This sort of step hasn't been checked against measurements. Where 17 of our saddles' energies from the gas were set against experiments, mostly for small molecules on silicon and metals, r²SCAN+rVV10 was off by 0.38 eV on average (70% of their mean size), and too low in 16. On the same structures the error was 0.30 eV (55%) in rev-vdW-DF2, 0.28 eV (51%) in RPBE. RPBE has no dispersion term, so can put a state that dispersion binds, as it does a large adsorbed molecule, far too high. The methods' agreement is therefore also counted without it. A value “on a cluster” is a hybrid's on the slab, corrected to the named method on a cluster that is cut from it, and so isn't independent of that hybrid's."}], "members": [{"member": "Co(CO)₃(NO)", "note": "Its own record lists a doubt.", "r²SCAN+rVV10": -0.43, "HSE06-D3(BJ)": -0.44, "rev-vdW-DF2": -0.33, "RPBE": 0.25}, {"member": "CoCp(CO)₂", "note": "Its own record lists a doubt.", "r²SCAN+rVV10": -0.57, "HSE06-D3(BJ)": -0.58, "rev-vdW-DF2": -0.47, "RPBE": 0.25, "ωB97M-V on a cluster": -0.57}], "agreement": {"margin": 0.03, "all methods but RPBE and ωB97M-V on a cluster": {"on_each_member's_sign": {"agree": 2, "disagree": 0}, "on_each_pair's_order": {"agree": 1, "disagree": 0}}, "all methods": {"on_each_member's_sign": {"agree": 0, "disagree": 2}, "on_each_pair's_order": {"agree": 0, "disagree": 0, "too_close_to_tell": 1}}, "HSE06-D3(BJ) against r²SCAN+rVV10": {"on_each_member's_sign": {"agree": 2, "disagree": 0}, "on_each_pair's_order": {"agree": 1, "disagree": 0}, "mean_difference": -0.01, "mean_absolute_difference_as_percent_of_the_mean_size": 2.0, "mean_absolute_difference_in_changes_between_members_as_percent_of_their_mean_size": 0.0}, "rev-vdW-DF2 against r²SCAN+rVV10": {"on_each_member's_sign": {"agree": 2, "disagree": 0}, "on_each_pair's_order": {"agree": 1, "disagree": 0}, "mean_difference": 0.1, "mean_absolute_difference_as_percent_of_the_mean_size": 20.0, "mean_absolute_difference_in_changes_between_members_as_percent_of_their_mean_size": 0.0}, "RPBE against r²SCAN+rVV10": {"on_each_member's_sign": {"agree": 0, "disagree": 2}, "on_each_pair's_order": {"agree": 0, "disagree": 0, "too_close_to_tell": 1}, "mean_difference": 0.75, "mean_absolute_difference_as_percent_of_the_mean_size": 150.0, "mean_absolute_difference_in_changes_between_members_as_percent_of_their_mean_size": 100.0}}}, {"quantity": "the reaction energy, in eV", "methods_and_checks": [{"for": ["Co(CO)₃(NO)"], "about": "Plane-wave PAW DFT on slabs in the DFT code, with no zero-point terms. A learned potential proposed the structures, r²SCAN+rVV10 converged them, and any other method is a single point on those. This sort of step hasn't been checked against measurements. Where 17 of our saddles' energies from the gas were set against experiments, mostly for small molecules on silicon and metals, r²SCAN+rVV10 was off by 0.38 eV on average (70% of their mean size), and too low in 16. On the same structures the error was 0.30 eV (55%) in rev-vdW-DF2, 0.28 eV (51%) in RPBE. RPBE has no dispersion term, so can put a state that dispersion binds, as it does a large adsorbed molecule, far too high. The methods' agreement is therefore also counted without it."}, {"for": ["CoCp(CO)₂"], "about": "Plane-wave PAW DFT on slabs in the DFT code, with no zero-point terms. A learned potential proposed the structures, r²SCAN+rVV10 converged them, and any other method is a single point on those. This sort of step hasn't been checked against measurements. Where 17 of our saddles' energies from the gas were set against experiments, mostly for small molecules on silicon and metals, r²SCAN+rVV10 was off by 0.38 eV on average (70% of their mean size), and too low in 16. On the same structures the error was 0.30 eV (55%) in rev-vdW-DF2, 0.28 eV (51%) in RPBE. RPBE has no dispersion term, so can put a state that dispersion binds, as it does a large adsorbed molecule, far too high. The methods' agreement is therefore also counted without it. A value “on a cluster” is a hybrid's on the slab, corrected to the named method on a cluster that is cut from it, and so isn't independent of that hybrid's."}], "members": [{"member": "Co(CO)₃(NO)", "note": "Its own record lists a doubt.", "r²SCAN+rVV10": 0.3, "HSE06-D3(BJ)": 0.07, "rev-vdW-DF2": 0.35, "RPBE": 0.87}, {"member": "CoCp(CO)₂", "note": "Its own record lists a doubt.", "r²SCAN+rVV10": 0.92, "HSE06-D3(BJ)": 0.64, "rev-vdW-DF2": 0.98, "RPBE": 1.75, "ωB97M-V on a cluster": 0.35}], "agreement": {"margin": 0.03, "all methods but RPBE and ωB97M-V on a cluster": {"on_each_member's_sign": {"agree": 2, "disagree": 0}, "on_each_pair's_order": {"agree": 1, "disagree": 0}}, "all methods": {"on_each_member's_sign": {"agree": 2, "disagree": 0}, "on_each_pair's_order": {"agree": 1, "disagree": 0}}, "HSE06-D3(BJ) against r²SCAN+rVV10": {"on_each_member's_sign": {"agree": 2, "disagree": 0}, "on_each_pair's_order": {"agree": 1, "disagree": 0}, "mean_difference": -0.255, "mean_absolute_difference_as_percent_of_the_mean_size": 41.8, "mean_absolute_difference_in_changes_between_members_as_percent_of_their_mean_size": 8.1}, "rev-vdW-DF2 against r²SCAN+rVV10": {"on_each_member's_sign": {"agree": 2, "disagree": 0}, "on_each_pair's_order": {"agree": 1, "disagree": 0}, "mean_difference": 0.055, "mean_absolute_difference_as_percent_of_the_mean_size": 9.0, "mean_absolute_difference_in_changes_between_members_as_percent_of_their_mean_size": 1.6}, "RPBE against r²SCAN+rVV10": {"on_each_member's_sign": {"agree": 2, "disagree": 0}, "on_each_pair's_order": {"agree": 1, "disagree": 0}, "mean_difference": 0.7, "mean_absolute_difference_as_percent_of_the_mean_size": 114.8, "mean_absolute_difference_in_changes_between_members_as_percent_of_their_mean_size": 41.9}}}]}